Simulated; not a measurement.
{"material": "monolayer SnS on Pt(100)", "family": "contacts to monolayer semiconductors", "design": {"channel": "SnS", "contact": "Pt", "face": "(100)"}, "system": "monolayer SnS on Pt(100)", "channel": "SnS", "contact": "Pt", "contact_structure": "fcc", "contact_face": "(100)", "method": "One unstrained sheet on a slab of the contact, relaxed in r²SCAN+rVV10 by our DFT code, with 0.1 eV of Gaussian smearing, from a structure that the learned potential PET-MAD had chosen and relaxed. The free sheet's HSE06 band edges, with spin–orbit shifts from r²SCAN in VASP, are placed by the electrostatic potential at the sheet's innermost atoms. The values are the cells' weighted mean.", "check_against_measurements": {"summary": "Against published spectra of 18 monolayers on clean conductors (such as those of Bruix et al.), hole barriers were 0.20 eV off (root mean square, and 0.64 at worst), and the change from one channel to another 0.13 eV off, while three monolayer transistors' electron barriers (Xing et al. and Liu et al.) were 0.16 to 0.63 eV under the calculated ones. The change from one contact to another is much less sure: in those spectra it was 0.23 eV off, no better than predicting no change (0.20), and in devices, mostly of thicker flakes that were calculated as one sheet, it was 0.34 eV off against 0.42, a gain that rests on one laboratory's series, with only 5 of 14 large calculated changes measured at half their size or more. One more measured contact gave no result, as its relaxation didn't settle. A later comparison, with one spectrum each of MoSSe, WSSe, PtTe₂, phosphorene, arsenene and PbI₂ (such as that of Sakano et al.), was worse: their hole barriers were 0.38 eV off (0.73 for phosphorene), and a change of channel 0.41 eV, against 0.73 for predicting none. Beyond those, only the dichalcogenides of Mo and W, PtSe₂, InSe and GaSe were compared. The other properties, the metallic compounds and most of the other contacts weren't.", "properties": {"electron barrier": {"bar": "missed, with an error of 0.23 eV in a change of contact in spectra, against 0.20 for predicting no change, though it met the bar in devices and, over all the spectra, for a change of channel", "least_change_taken_as_resolved": "0.45 eV"}, "hole barrier": {"bar": "missed, with an error of 0.23 eV in a change of contact in spectra, against 0.20 for predicting no change, though it met the bar in devices and, over all the spectra, for a change of channel", "least_change_taken_as_resolved": "0.45 eV"}}, "failed": {"a barrier's change between two contacts, against spectra": "an error in a change of 0.23 eV, against a bar of 0.40 and 0.20 for predicting no change, though it beat that against devices"}}, "limits": "This is an ideal, clean and static contact to an undoped sheet, unlike a metal that is evaporated straight onto one. The free sheet's edges are moved rigidly, which leaves out the contact's screening of the gap and the mixing of their states. Barriers read from transistors can be far lower. Only pure Fe, Co and Ni have spin, and no charge density wave is looked for. The sheet can shift one thin slab's work function by up to about 0.3 eV.", "caution": "Some of these results are doubtful; see the notes after them.", "definitions": "The electron barrier is the sheet's conduction edge less the Fermi level, and the hole barrier the Fermi level less its valence edge. The spacing is between the two facing planes of atoms. The work of separation parts the two without letting either relax.", "free_sheet": {"structure": "puckered", "lattice_A": [3.959, 4.351], "ionisation_energy_eV": 5.134, "electron_affinity_eV": 2.996}, "values": {"electron_barrier_eV": 0.956, "hole_barrier_eV": 1.182, "work_function_of_slab_underside_eV": 5.814, "vacuum_level_change_on_adding_sheet_eV": -1.671, "rigid_work_of_separation_J_per_m2": 2.442, "spacing_between_outer_planes_A": 2.139}, "cells": [{"contact_thickness": "5 planes", "contact_strains": [0.0255, -0.0307], "area_A2": 137.8, "weight": 0.5, "values": {"electron_barrier_eV": 0.976, "hole_barrier_eV": 1.162, "work_function_of_slab_underside_eV": 5.807, "vacuum_level_change_on_adding_sheet_eV": -1.614, "rigid_work_of_separation_J_per_m2": 2.751, "spacing_between_outer_planes_A": 2.11}, "largest_force_eV_per_A": 0.05, "structure_from_learned_potential": {"cell_A": [[0.0, 8.701, 0.0], [-15.837, -4.351, 0.0], [0.0, 0.0, 27.578]], "symbols": ["Sn", "Sn", "S", "S", "Sn", "Sn", "S", "S", "Sn", "Sn", "S", "S", "Sn", "Sn", "S", "S", "Sn", "Sn", "S", "S", "Sn", "Sn", "S", "S", "Sn", "Sn", "S", "S", "Sn", "Sn", "S", "S", "Pt", "Pt", "Pt", "Pt", "Pt", "Pt", "Pt", "Pt", "Pt", "Pt", "Pt", "Pt", "Pt", "Pt", "Pt", "Pt", "Pt", "Pt", "Pt", "Pt", "Pt", "Pt", "Pt", "Pt", "Pt", "Pt", "Pt", "Pt", "Pt", "Pt", "Pt", "Pt", "Pt", "Pt", "Pt", "Pt", "Pt", "Pt", "Pt", "Pt", "Pt", "Pt", "Pt", "Pt", "Pt", "Pt", "Pt", "Pt", "Pt", "Pt", "Pt", "Pt", "Pt", "Pt", "Pt", "Pt", "Pt", "Pt", "Pt", "Pt", "Pt", "Pt", "Pt", "Pt", "Pt", "Pt", "Pt", "Pt", "Pt", "Pt", "Pt", "Pt", "Pt", "Pt", "Pt", "Pt", "Pt", "Pt", "Pt", "Pt", "Pt", "Pt", "Pt", "Pt", "Pt", "Pt", "Pt", "Pt", "Pt", "Pt"], "positions_A": [[-16.754, 3.803, 17.236], [-14.692, 5.977, 20.457], [-16.625, 4.321, 19.848], [-14.724, 6.417, 17.977], [-16.62, 8.222, 17.145], [-14.58, 10.361, 20.051], [-16.531, 8.651, 19.865], [-14.741, 10.872, 17.444], [-12.92, 4.131, 17.244], [-10.682, 6.036, 19.96], [-12.668, 4.264, 19.825], [-10.909, 6.203, 17.386], [-12.762, 7.901, 17.098], [-10.559, 10.543, 19.469], [-12.539, 8.777, 19.446], [-10.97, 11.126, 16.901], [-8.225, 4.611, 16.924], [-6.689, 5.971, 20.449], [-8.679, 4.406, 19.472], [-6.292, 6.382, 18.01], [-7.869, 8.178, 16.949], [-6.655, 10.402, 20.071], [-8.6, 8.717, 19.271], [-6.478, 11.252, 17.626], [-4.467, 4.206, 17.465], [-2.585, 6.012, 20.578], [-4.647, 4.317, 20.097], [-2.696, 6.399, 18.081], [-4.302, 8.433, 17.037], [-2.753, 10.443, 20.349], [-4.683, 8.782, 19.654], [-2.757, 10.949, 17.83], [-1.74, 5.329, 14.991], [-0.914, 2.614, 14.866], [0.029, 0.037, 14.91], [-4.358, 4.633, 14.952], [-3.617, 1.928, 14.941], [-2.62, -0.719, 15.03], [-6.936, 3.788, 14.826], [-6.179, 1.176, 15.756], [-5.324, -1.423, 14.886], [-9.618, 3.166, 15.13], [-8.836, 0.551, 14.849], [-7.94, -2.232, 14.976], [-12.348, 2.368, 14.92], [-11.44, -0.226, 14.909], [-10.583, -2.872, 15.031], [-14.964, 1.701, 15.092], [-14.163, -0.941, 14.933], [-13.219, -3.563, 14.914], [-0.88, 7.009, 12.94], [0.0, 4.351, 12.94], [-14.958, -2.659, 12.94], [-3.519, 6.284, 12.94], [-2.64, 3.626, 12.94], [-1.76, 0.967, 12.94], [-6.159, 5.559, 12.94], [-5.279, 2.9, 12.94], [-4.399, 0.242, 12.94], [-8.798, 4.834, 12.94], [-7.919, 2.175, 12.94], [-7.039, -0.483, 12.94], [-11.438, 4.109, 12.94], [-10.558, 1.45, 12.94], [-9.678, -1.208, 12.94], [-14.078, 3.384, 12.94], [-13.198, 0.725, 12.94], [-12.318, -1.934, 12.94], [0.0, 0.0, 10.935], [-14.958, 1.692, 10.935], [-14.078, -0.967, 10.935], [-2.64, -0.725, 10.935], [-1.76, 5.317, 10.935], [-0.88, 2.659, 10.935], [-5.279, -1.45, 10.935], [-4.399, 4.592, 10.935], [-3.519, 1.934, 10.935], [-7.919, -2.175, 10.935], [-7.039, 3.867, 10.935], [-6.159, 1.208, 10.935], [-10.558, -2.9, 10.935], [-9.678, 3.142, 10.935], [-8.798, 0.483, 10.935], [-13.198, -3.626, 10.935], [-12.318, 2.417, 10.935], [-11.438, -0.242, 10.935], [-14.958, -2.659, 8.938], [-14.078, 3.384, 8.938], [-13.198, 0.725, 8.938], [-1.76, 0.967, 8.938], [-0.88, 7.009, 8.938], [0.0, 4.351, 8.938], [-4.399, 0.242, 8.938], [-3.519, 6.284, 8.938], [-2.64, 3.626, 8.938], [-7.039, -0.483, 8.938], [-6.159, 5.559, 8.938], [-5.279, 2.9, 8.938], [-9.678, -1.208, 8.938], [-8.798, 4.834, 8.938], [-7.919, 2.175, 8.938], [-12.318, -1.934, 8.938], [-11.438, 4.109, 8.938], [-10.558, 1.45, 8.938], [-14.078, -0.967, 7.0], [-13.198, -3.626, 7.0], [-12.318, 2.417, 7.0], [-0.88, 2.659, 7.0], [0.0, 0.0, 7.0], [-14.958, 1.692, 7.0], [-3.519, 1.934, 7.0], [-2.64, -0.725, 7.0], [-1.76, 5.317, 7.0], [-6.159, 1.208, 7.0], [-5.279, -1.45, 7.0], [-4.399, 4.592, 7.0], [-8.798, 0.483, 7.0], [-7.919, -2.175, 7.0], [-7.039, 3.867, 7.0], [-11.438, -0.242, 7.0], [-10.558, -2.9, 7.0], [-9.678, 3.142, 7.0]]}, "structure_after_dft": {"cell_A": [[0.0, 8.701, 0.0], [-15.837, -4.351, 0.0], [0.0, 0.0, 27.578]], "symbols": ["Sn", "Sn", "S", "S", "Sn", "Sn", "S", "S", "Sn", "Sn", "S", "S", "Sn", "Sn", "S", "S", "Sn", "Sn", "S", "S", "Sn", "Sn", "S", "S", "Sn", "Sn", "S", "S", "Sn", "Sn", "S", "S", "Pt", "Pt", "Pt", "Pt", "Pt", "Pt", "Pt", "Pt", "Pt", "Pt", "Pt", "Pt", "Pt", "Pt", "Pt", "Pt", "Pt", "Pt", "Pt", "Pt", "Pt", "Pt", "Pt", "Pt", "Pt", "Pt", "Pt", "Pt", "Pt", "Pt", "Pt", "Pt", "Pt", "Pt", "Pt", "Pt", "Pt", "Pt", "Pt", "Pt", "Pt", "Pt", "Pt", "Pt", "Pt", "Pt", "Pt", "Pt", "Pt", "Pt", "Pt", "Pt", "Pt", "Pt", "Pt", "Pt", "Pt", "Pt", "Pt", "Pt", "Pt", "Pt", "Pt", "Pt", "Pt", "Pt", "Pt", "Pt", "Pt", "Pt", "Pt", "Pt", "Pt", "Pt", "Pt", "Pt", "Pt", "Pt", "Pt", "Pt", "Pt", "Pt", "Pt", "Pt", "Pt", "Pt", "Pt", "Pt", "Pt", "Pt"], "positions_A": [[-16.791, 3.682, 17.223], [-14.815, 5.93, 20.581], [-16.668, 4.239, 19.839], [-14.538, 6.215, 18.094], [-16.277, 8.375, 16.94], [-14.68, 10.167, 20.042], [-16.329, 8.26, 20.658], [-14.668, 10.922, 17.407], [-12.94, 4.249, 17.278], [-10.666, 5.857, 20.016], [-12.416, 3.917, 19.834], [-10.931, 6.08, 17.413], [-12.71, 7.825, 17.088], [-10.607, 10.602, 19.415], [-12.533, 8.784, 19.403], [-11.005, 11.218, 16.829], [-8.107, 4.62, 16.911], [-6.616, 5.944, 20.361], [-8.623, 4.362, 19.429], [-6.15, 6.181, 17.92], [-7.565, 8.123, 16.79], [-6.621, 10.19, 19.89], [-8.459, 8.548, 19.021], [-6.364, 11.311, 17.534], [-4.207, 4.262, 17.476], [-2.513, 5.691, 20.744], [-4.612, 4.184, 20.094], [-2.37, 6.005, 18.246], [-4.125, 8.932, 16.784], [-2.793, 10.297, 20.377], [-4.614, 8.635, 19.324], [-2.58, 10.992, 17.927], [-1.749, 5.282, 14.874], [-0.91, 2.611, 14.81], [0.018, 0.05, 14.895], [-4.363, 4.629, 14.95], [-3.552, 1.975, 14.82], [-2.564, -0.832, 15.015], [-6.933, 3.838, 14.749], [-6.203, 1.305, 15.57], [-5.296, -1.431, 14.897], [-9.565, 3.155, 15.142], [-8.847, 0.519, 14.819], [-7.97, -2.246, 14.902], [-12.353, 2.369, 14.899], [-11.45, -0.206, 14.89], [-10.606, -2.847, 15.022], [-14.962, 1.714, 15.074], [-14.152, -0.959, 14.938], [-13.212, -3.604, 14.859], [-0.88, 7.009, 12.904], [0.0, 4.351, 12.904], [-14.958, -2.659, 12.904], [-3.519, 6.284, 12.904], [-2.64, 3.626, 12.904], [-1.76, 0.967, 12.904], [-6.159, 5.559, 12.904], [-5.279, 2.9, 12.904], [-4.399, 0.242, 12.904], [-8.798, 4.834, 12.904], [-7.919, 2.175, 12.904], [-7.039, -0.483, 12.904], [-11.438, 4.109, 12.904], [-10.558, 1.45, 12.904], [-9.678, -1.208, 12.904], [-14.078, 3.384, 12.904], [-13.198, 0.725, 12.904], [-12.318, -1.934, 12.904], [0.0, 0.0, 10.932], [-14.958, 1.692, 10.932], [-14.078, -0.967, 10.932], [-2.64, -0.725, 10.932], [-1.76, 5.317, 10.932], [-0.88, 2.659, 10.932], [-5.279, -1.45, 10.932], [-4.399, 4.592, 10.932], [-3.519, 1.934, 10.932], [-7.919, -2.175, 10.932], [-7.039, 3.867, 10.932], [-6.159, 1.208, 10.932], [-10.558, -2.9, 10.932], [-9.678, 3.142, 10.932], [-8.798, 0.483, 10.932], [-13.198, -3.626, 10.932], [-12.318, 2.417, 10.932], [-11.438, -0.242, 10.932], [-14.958, -2.659, 8.974], [-14.078, 3.384, 8.974], [-13.198, 0.725, 8.974], [-1.76, 0.967, 8.974], [-0.88, 7.009, 8.974], [0.0, 4.351, 8.974], [-4.399, 0.242, 8.974], [-3.519, 6.284, 8.974], [-2.64, 3.626, 8.974], [-7.039, -0.483, 8.974], [-6.159, 5.559, 8.974], [-5.279, 2.9, 8.974], [-9.678, -1.208, 8.974], [-8.798, 4.834, 8.974], [-7.919, 2.175, 8.974], [-12.318, -1.934, 8.974], [-11.438, 4.109, 8.974], [-10.558, 1.45, 8.974], [-14.078, -0.967, 7.05], [-13.198, -3.626, 7.05], [-12.318, 2.417, 7.05], [-0.88, 2.659, 7.05], [0.0, 0.0, 7.05], [-14.958, 1.692, 7.05], [-3.519, 1.934, 7.05], [-2.64, -0.725, 7.05], [-1.76, 5.317, 7.05], [-6.159, 1.208, 7.05], [-5.279, -1.45, 7.05], [-4.399, 4.592, 7.05], [-8.798, 0.483, 7.05], [-7.919, -2.175, 7.05], [-7.039, 3.867, 7.05], [-11.438, -0.242, 7.05], [-10.558, -2.9, 7.05], [-9.678, 3.142, 7.05]]}}, {"contact_thickness": "6 planes", "contact_strains": [0.0255, -0.0307], "area_A2": 137.8, "weight": 0.5, "values": {"electron_barrier_eV": 0.935, "hole_barrier_eV": 1.203, "work_function_of_slab_underside_eV": 5.82, "vacuum_level_change_on_adding_sheet_eV": -1.728, "rigid_work_of_separation_J_per_m2": 2.133, "spacing_between_outer_planes_A": 2.169}, "largest_force_eV_per_A": 0.016, "structure_from_learned_potential": {"cell_A": [[0.0, 8.701, 0.0], [-15.837, -4.351, 0.0], [0.0, 0.0, 29.509]], "symbols": ["Sn", "Sn", "S", "S", "Sn", "Sn", "S", "S", "Sn", "Sn", "S", "S", "Sn", "Sn", "S", "S", "Sn", "Sn", "S", "S", "Sn", "Sn", "S", "S", "Sn", "Sn", "S", "S", "Sn", "Sn", "S", "S", "Pt", "Pt", "Pt", "Pt", "Pt", "Pt", "Pt", "Pt", "Pt", "Pt", "Pt", "Pt", "Pt", "Pt", "Pt", "Pt", "Pt", "Pt", "Pt", "Pt", "Pt", "Pt", "Pt", "Pt", "Pt", "Pt", "Pt", "Pt", "Pt", "Pt", "Pt", "Pt", "Pt", "Pt", "Pt", "Pt", "Pt", "Pt", "Pt", "Pt", "Pt", "Pt", "Pt", "Pt", "Pt", "Pt", "Pt", "Pt", "Pt", "Pt", "Pt", "Pt", "Pt", "Pt", "Pt", "Pt", "Pt", "Pt", "Pt", "Pt", "Pt", "Pt", "Pt", "Pt", "Pt", "Pt", "Pt", "Pt", "Pt", "Pt", "Pt", "Pt", "Pt", "Pt", "Pt", "Pt", "Pt", "Pt", "Pt", "Pt", "Pt", "Pt", "Pt", "Pt", "Pt", "Pt", "Pt", "Pt", "Pt", "Pt", "Pt", "Pt", "Pt", "Pt", "Pt", "Pt", "Pt", "Pt", "Pt", "Pt", "Pt", "Pt", "Pt", "Pt", "Pt", "Pt", "Pt", "Pt"], "positions_A": [[-20.365, 5.506, 19.143], [-18.268, 7.801, 22.256], [-20.247, 6.106, 21.649], [-18.301, 8.28, 19.788], [-20.373, 10.034, 19.16], [-18.23, 12.054, 22.036], [-20.205, 10.342, 21.814], [-18.326, 12.553, 19.427], [-16.275, 5.525, 19.135], [-14.239, 7.62, 22.027], [-16.296, 6.041, 21.662], [-14.22, 8.079, 19.423], [-16.267, 9.775, 19.14], [-14.242, 12.061, 22.274], [-16.227, 10.385, 21.656], [-14.264, 12.578, 19.81], [-12.142, 5.314, 19.167], [-10.355, 7.676, 22.44], [-12.222, 5.95, 21.708], [-10.23, 8.159, 19.958], [-12.208, 9.721, 19.115], [-10.271, 11.961, 22.1], [-12.312, 10.342, 21.654], [-10.138, 12.361, 19.489], [-8.574, 5.793, 19.263], [-6.361, 7.636, 22.509], [-8.389, 6.0, 21.922], [-6.305, 8.015, 20.017], [-8.111, 9.67, 19.236], [-6.383, 12.149, 22.051], [-8.245, 10.343, 21.764], [-6.568, 12.738, 19.45], [-1.78, 5.306, 16.905], [-0.891, 2.677, 17.005], [0.013, -0.038, 16.869], [-4.375, 4.537, 16.848], [-3.494, 1.94, 16.91], [-2.618, -0.76, 17.037], [-7.016, 3.814, 17.073], [-6.2, 1.18, 17.055], [-5.248, -1.451, 16.998], [-9.694, 3.19, 17.098], [-8.858, 0.474, 16.868], [-7.874, -2.154, 16.918], [-12.33, 2.471, 16.97], [-11.461, -0.262, 16.903], [-10.545, -2.847, 17.003], [-14.936, 1.722, 16.954], [-14.105, -0.968, 17.039], [-13.233, -3.616, 16.873], [-0.88, 7.009, 14.948], [0.0, 4.351, 14.948], [-14.958, -2.659, 14.948], [-3.519, 6.284, 14.948], [-2.64, 3.626, 14.948], [-1.76, 0.967, 14.948], [-6.159, 5.559, 14.948], [-5.279, 2.9, 14.948], [-4.399, 0.242, 14.948], [-8.798, 4.834, 14.948], [-7.919, 2.175, 14.948], [-7.039, -0.483, 14.948], [-11.438, 4.109, 14.948], [-10.558, 1.45, 14.948], [-9.678, -1.208, 14.948], [-14.078, 3.384, 14.948], [-13.198, 0.725, 14.948], [-12.318, -1.934, 14.948], [0.0, 0.0, 12.939], [-14.958, 1.692, 12.939], [-14.078, -0.967, 12.939], [-2.64, -0.725, 12.939], [-1.76, 5.317, 12.939], [-0.88, 2.659, 12.939], [-5.279, -1.45, 12.939], [-4.399, 4.592, 12.939], [-3.519, 1.934, 12.939], [-7.919, -2.175, 12.939], [-7.039, 3.867, 12.939], [-6.159, 1.208, 12.939], [-10.558, -2.9, 12.939], [-9.678, 3.142, 12.939], [-8.798, 0.483, 12.939], [-13.198, -3.626, 12.939], [-12.318, 2.417, 12.939], [-11.438, -0.242, 12.939], [-14.958, -2.659, 10.936], [-14.078, 3.384, 10.936], [-13.198, 0.725, 10.936], [-1.76, 0.967, 10.936], [-0.88, 7.009, 10.936], [0.0, 4.351, 10.936], [-4.399, 0.242, 10.936], [-3.519, 6.284, 10.936], [-2.64, 3.626, 10.936], [-7.039, -0.483, 10.936], [-6.159, 5.559, 10.936], [-5.279, 2.9, 10.936], [-9.678, -1.208, 10.936], [-8.798, 4.834, 10.936], [-7.919, 2.175, 10.936], [-12.318, -1.934, 10.936], [-11.438, 4.109, 10.936], [-10.558, 1.45, 10.936], [-14.078, -0.967, 8.939], [-13.198, -3.626, 8.939], [-12.318, 2.417, 8.939], [-0.88, 2.659, 8.939], [0.0, 0.0, 8.939], [-14.958, 1.692, 8.939], [-3.519, 1.934, 8.939], [-2.64, -0.725, 8.939], [-1.76, 5.317, 8.939], [-6.159, 1.208, 8.939], [-5.279, -1.45, 8.939], [-4.399, 4.592, 8.939], [-8.798, 0.483, 8.939], [-7.919, -2.175, 8.939], [-7.039, 3.867, 8.939], [-11.438, -0.242, 8.939], [-10.558, -2.9, 8.939], [-9.678, 3.142, 8.939], [-13.198, 0.725, 7.0], [-12.318, -1.934, 7.0], [-11.438, 4.109, 7.0], [-15.837, 0.0, 7.0], [-14.958, -2.659, 7.0], [-14.078, 3.384, 7.0], [-2.64, 3.626, 7.0], [-1.76, 0.967, 7.0], [-0.88, 7.009, 7.0], [-5.279, 2.9, 7.0], [-4.399, 0.242, 7.0], [-3.519, 6.284, 7.0], [-7.919, 2.175, 7.0], [-7.039, -0.483, 7.0], [-6.159, 5.559, 7.0], [-10.558, 1.45, 7.0], [-9.678, -1.208, 7.0], [-8.798, 4.834, 7.0]]}, "structure_after_dft": {"cell_A": [[0.0, 8.701, 0.0], [-15.837, -4.351, 0.0], [0.0, 0.0, 29.509]], "symbols": ["Sn", "Sn", "S", "S", "Sn", "Sn", "S", "S", "Sn", "Sn", "S", "S", "Sn", "Sn", "S", "S", "Sn", "Sn", "S", "S", "Sn", "Sn", "S", "S", "Sn", "Sn", "S", "S", "Sn", "Sn", "S", "S", "Pt", "Pt", "Pt", "Pt", "Pt", "Pt", "Pt", "Pt", "Pt", "Pt", "Pt", "Pt", "Pt", "Pt", "Pt", "Pt", "Pt", "Pt", "Pt", "Pt", "Pt", "Pt", "Pt", "Pt", "Pt", "Pt", "Pt", "Pt", "Pt", "Pt", "Pt", "Pt", "Pt", "Pt", "Pt", "Pt", "Pt", "Pt", "Pt", "Pt", "Pt", "Pt", "Pt", "Pt", "Pt", "Pt", "Pt", "Pt", "Pt", "Pt", "Pt", "Pt", "Pt", "Pt", "Pt", "Pt", "Pt", "Pt", "Pt", "Pt", "Pt", "Pt", "Pt", "Pt", "Pt", "Pt", "Pt", "Pt", "Pt", "Pt", "Pt", "Pt", "Pt", "Pt", "Pt", "Pt", "Pt", "Pt", "Pt", "Pt", "Pt", "Pt", "Pt", "Pt", "Pt", "Pt", "Pt", "Pt", "Pt", "Pt", "Pt", "Pt", "Pt", "Pt", "Pt", "Pt", "Pt", "Pt", "Pt", "Pt", "Pt", "Pt", "Pt", "Pt", "Pt", "Pt", "Pt", "Pt"], "positions_A": [[-20.231, 4.841, 18.797], [-18.316, 7.561, 22.21], [-20.173, 5.869, 21.309], [-18.224, 8.311, 19.805], [-20.241, 9.891, 19.156], [-18.149, 11.892, 22.312], [-20.175, 10.291, 21.814], [-18.067, 12.248, 19.768], [-16.304, 5.393, 19.1], [-14.193, 7.554, 21.944], [-16.256, 6.001, 21.601], [-14.261, 8.164, 19.381], [-16.304, 9.976, 19.158], [-14.177, 11.905, 22.366], [-16.134, 10.212, 21.78], [-14.316, 12.473, 19.919], [-12.139, 4.965, 19.068], [-10.346, 7.5, 22.421], [-12.186, 5.831, 21.516], [-10.167, 8.133, 19.978], [-12.174, 9.63, 19.057], [-10.193, 11.888, 22.085], [-12.243, 10.274, 21.585], [-10.047, 12.26, 19.474], [-8.576, 5.768, 19.203], [-6.377, 7.478, 22.536], [-8.402, 5.832, 21.9], [-6.377, 7.792, 20.046], [-8.009, 9.521, 19.178], [-6.19, 11.924, 21.915], [-8.155, 10.272, 21.624], [-6.539, 12.762, 19.412], [-1.767, 5.305, 16.868], [-0.899, 2.651, 16.993], [0.011, -0.046, 16.819], [-4.379, 4.565, 16.776], [-3.513, 1.99, 16.883], [-2.626, -0.727, 16.865], [-6.977, 3.831, 17.065], [-6.23, 1.243, 17.028], [-5.255, -1.452, 17.038], [-9.702, 3.19, 17.018], [-8.866, 0.491, 16.826], [-7.89, -2.147, 16.85], [-12.34, 2.477, 16.973], [-11.457, -0.275, 16.831], [-10.56, -2.846, 17.004], [-14.945, 1.717, 16.9], [-14.119, -0.97, 17.039], [-13.249, -3.589, 16.804], [-0.88, 7.009, 14.903], [0.0, 4.351, 14.903], [-14.958, -2.659, 14.903], [-3.519, 6.284, 14.903], [-2.64, 3.626, 14.903], [-1.76, 0.967, 14.903], [-6.159, 5.559, 14.903], [-5.279, 2.9, 14.903], [-4.399, 0.242, 14.903], [-8.798, 4.834, 14.903], [-7.919, 2.175, 14.903], [-7.039, -0.483, 14.903], [-11.438, 4.109, 14.903], [-10.558, 1.45, 14.903], [-9.678, -1.208, 14.903], [-14.078, 3.384, 14.903], [-13.198, 0.725, 14.903], [-12.318, -1.934, 14.903], [0.0, 0.0, 12.927], [-14.958, 1.692, 12.927], [-14.078, -0.967, 12.927], [-2.64, -0.725, 12.927], [-1.76, 5.317, 12.927], [-0.88, 2.659, 12.927], [-5.279, -1.45, 12.927], [-4.399, 4.592, 12.927], [-3.519, 1.934, 12.927], [-7.919, -2.175, 12.927], [-7.039, 3.867, 12.927], [-6.159, 1.208, 12.927], [-10.558, -2.9, 12.927], [-9.678, 3.142, 12.927], [-8.798, 0.483, 12.927], [-13.198, -3.626, 12.927], [-12.318, 2.417, 12.927], [-11.438, -0.242, 12.927], [-14.958, -2.659, 10.958], [-14.078, 3.384, 10.958], [-13.198, 0.725, 10.958], [-1.76, 0.967, 10.958], [-0.88, 7.009, 10.958], [0.0, 4.351, 10.958], [-4.399, 0.242, 10.958], [-3.519, 6.284, 10.958], [-2.64, 3.626, 10.958], [-7.039, -0.483, 10.958], [-6.159, 5.559, 10.958], [-5.279, 2.9, 10.958], [-9.678, -1.208, 10.958], [-8.798, 4.834, 10.958], [-7.919, 2.175, 10.958], [-12.318, -1.934, 10.958], [-11.438, 4.109, 10.958], [-10.558, 1.45, 10.958], [-14.078, -0.967, 8.996], [-13.198, -3.626, 8.996], [-12.318, 2.417, 8.996], [-0.88, 2.659, 8.996], [0.0, 0.0, 8.996], [-14.958, 1.692, 8.996], [-3.519, 1.934, 8.996], [-2.64, -0.725, 8.996], [-1.76, 5.317, 8.996], [-6.159, 1.208, 8.996], [-5.279, -1.45, 8.996], [-4.399, 4.592, 8.996], [-8.798, 0.483, 8.996], [-7.919, -2.175, 8.996], [-7.039, 3.867, 8.996], [-11.438, -0.242, 8.996], [-10.558, -2.9, 8.996], [-9.678, 3.142, 8.996], [-13.198, 0.725, 7.068], [-12.318, -1.934, 7.068], [-11.438, 4.109, 7.068], [-15.837, 0.0, 7.068], [-14.958, -2.659, 7.068], [-14.078, 3.384, 7.068], [-2.64, 3.626, 7.068], [-1.76, 0.967, 7.068], [-0.88, 7.009, 7.068], [-5.279, 2.9, 7.068], [-4.399, 0.242, 7.068], [-3.519, 6.284, 7.068], [-7.919, 2.175, 7.068], [-7.039, -0.483, 7.068], [-6.159, 5.559, 7.068], [-10.558, 1.45, 7.068], [-9.678, -1.208, 7.068], [-8.798, 4.834, 7.068]]}}], "notes_on_the_results": {"notes": ["in the first cell, the contact's top atoms have rearranged, by up to 0.63 Å over the learned potential's relaxation and DFT's, while the slab's underside was held flat, so the barriers and the step in the vacuum level include any change that this makes in the contact", "in the first cell, the atoms of the sheet's lowest plane differ in height by 0.7 Å, so the barriers are means over unlike places", "a bond in the sheet has changed by over 10%, so the barriers only say where the free sheet's edges would lie"]}, "run_times": ["starting structure from the learned potential PET-MAD, 2 runs (122 to 140 atoms): 84 to 172 s each on 16 vCPUs (AMD EPYC, Intel Xeon).", "r²SCAN+rVV10 relaxation in our DFT code, 2 runs (122 to 140 atoms): 3,633 to 4,135 s each on 60 vCPUs (AMD EPYC).", "r²SCAN+rVV10 single point in our DFT code, 2 runs (122 to 140 atoms): 264 to 767 s each on 60 vCPUs (AMD EPYC).", "r²SCAN+rVV10 single points on the whole and its two parts in our DFT code, 2 runs (122 to 140 atoms): 245 to 723 s each on 60 vCPUs (AMD EPYC)."]}